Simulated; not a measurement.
{"formula": "FeSi", "space_group": "P2_13", "property": "the elastic constants, and the bulk, shear and Young's moduli", "method": {"name": "small strains, starting from the crystal as relaxed in rev-vdW-DF2", "program": "VASP 6.6.1", "run_in": "rev-vdW-DF2", "as_run": ["VASP strained the relaxed crystal, in rev-vdW-DF2."], "in_general": "The cell is strained slightly along each independent direction, its atoms are relaxed, and the elastic constants are read from the stresses, in the ground state's own method and magnetic order. The moduli are Hill's means for a dense polycrystal at 0 K. They say how a perfect crystal gives at first, and nothing of when it yields or breaks. Our DFT code, VASP or ABINIT gives the forces and stresses, and our own scripts fit the constants to them. Outside our DFT code they also relax the atoms, and they correct VASP's stress for its cutoff."}, "notes": ["VASP strained the relaxed crystal, in rev-vdW-DF2."], "values": {"bulk_modulus_in_GPa": 220, "shear_modulus_in_GPa": 143, "Young's_modulus_in_GPa": 353}, "structure": {"cell": {"a": 4.435}, "sites": [["Fe", "4a", 0.1142, 0.1142, 0.1142], ["Si", "4a", 0.4095, 0.4095, 0.4095]], "relaxed_in": "rev-vdW-DF2", "starting_structure": "a calculated one from the Materials Project"}, "notes_on_the_results": {"notes": ["Elastic constants in GPa (atoms relaxed under strains of about 1%): C₁₁ = 387, C₁₂ = 137, C₄₄ = 157.", "A polycrystal, by Hill's mean: bulk modulus 220 GPa, shear modulus 143 GPa, Young's modulus 353 GPa, Poisson's ratio 0.23."]}, "run_times": {"this_calculation": ["The learned potential PET-OMat, finite-difference Hessian to precondition DFT's relaxation, 2 runs (8 atoms): 12 s each on 4 vCPUs (AMD EPYC).", "VASP, rev-vdW-DF2 relaxation in a fixed cell for the elastic constants, 2 runs (8 atoms, 15×15×15 k-mesh, 3 steps): 24 to 33 min each on 16 vCPUs.", "Together these used 15 vCPU-hours."]}}